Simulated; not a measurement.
{"formula": "Zr4IrCu", "space_group": "Cmmm", "property": "electric field gradients and quadrupole couplings", "method": {"name": "r²SCAN", "program": "dft", "known_error": "These runs use's own PAW data, which differ from the ground state's."}, "notes": ["The gradients are for atoms at rest. Vzz is the tensor's principal value of largest size. A coupling is the size of eQVzz/h, for the isotope's tabulated quadrupole moment Q (Stone, IAEA, INDC(NDS)-0833, 2021). A site's number counts its element's sites in the structure's order.", "Spin–orbit coupling is left out, which can move the gradients at and beside Ir. In our tests it moved some heavy elements' by next to nothing, and Bi's in Bi₂Se₃ by over half."], "caution": "Some of these results are doubtful; see the notes after them.", "structure": {"cell": {"a": 4.65, "b": 10.735, "c": 4.645}, "sites": [["Zr", "4i", 0, 0.3469, 0], ["Zr", "4j", 0, 0.153, 0.5], ["Ir", "2a", 0, 0, 0], ["Cu", "2c", 0.5, 0, 0.5]], "relaxed_in": "r²SCAN", "starting_structure": "a calculated one from the Open Quantum Materials Database"}, "values": {"sites": {"Zr1": {"Vzz_1e21_V_per_m2": -3.48, "asymmetry": 0.86, "isotope": "91Zr", "quadrupole_coupling_size_MHz": 14.8, "highest_NQR_line_MHz": 4.01}, "Zr2": {"Vzz_1e21_V_per_m2": -2.82, "asymmetry": 0.29, "isotope": "91Zr", "quadrupole_coupling_size_MHz": 12.0, "highest_NQR_line_MHz": 3.55}, "Ir": {"Vzz_1e21_V_per_m2": -7.76, "asymmetry": 0.72, "Vzz_axis": "along b", "isotope": "191Ir", "quadrupole_coupling_size_MHz": 153, "highest_NQR_line_MHz": 82.9}, "Cu": {"Vzz_1e21_V_per_m2": -4.14, "asymmetry": 0.04, "isotope": "63Cu", "quadrupole_coupling_size_MHz": 22.0, "highest_NQR_line_MHz": 11.0}}}, "ground_state": {"method": "r²SCAN", "program": "dft", "energy_above_hull_meV_per_atom": 25, "magnetic_order": "none"}, "notes_on_the_results": {"notes": ["By Löwdin's projections in the DFT code, Ir's d orbitals hold 8.03 electrons, and dxy + dx²−y² − (dxz + dyz)/2 − dz² is +0.10, with z along the axis of Vzz. These counts move charge from anions to cations, so they compare only between sites with like neighbours, and to about 0.03 electron. A positive imbalance makes Vzz more positive, but uneven p orbitals, which aren't counted, often outweigh it.", "The gradient at Ir is less sure than the known error says.", "At Zr1, Zr2 and Cu, a coarser mesh of k-points may change the gradient by up to a quarter, or by 0.04 × 10²¹ V/m² where it is small.", "Where the asymmetry is near 1, Vzz's sign and axis say little.", "The remaining notes are on the crystal's structure and ground state.", "Another structure of this formula, one from Alexandria in space group I422, lies 5 meV per atom below the crystal."]}, "run_times": {"this_property": ["r²SCAN single point with electric field gradients (6 atoms, 3,456 k-points): 2.8 min on 4 vCPUs (Intel Xeon).", "r²SCAN single point with electric field gradients on a coarser k-mesh as a check (6 atoms, 1,512 k-points): 22 s on 4 vCPUs (Intel Xeon).", "r²SCAN single point (6 atoms, 864 k-points): 22 s on 4 vCPUs (AMD EPYC).", "Together these used 14 vCPU-minutes."]}}